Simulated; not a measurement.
{"formula": "Ba8IrAu3", "space_group": "C222", "property": "Bader charges", "method": {"name": "r²SCAN, with Bader's analysis of the density", "program": "our DFT code", "known_error": "In our tests on over 100 crystals, our DFT code's and VASP's mean charges of an element differed by 0.01 e in the median, and by about 0.3 e at most, in perchlorates, where our DFT code's match a calculation with all the electrons."}, "notes": ["Sites are numbered by element in the order of the structure's list, and are given only where an element's atoms differ by 0.05 e or more.", "A Bader charge is not an oxidation state: in a salt it's usually smaller, and in an alloy it also counts how the atoms share the space.", "Our own script averages the atoms' charges, and gives any maximum of the density on a bond between two like atoms of a non-metal or metalloid to those atoms.", "Electrons between the atoms, as in an electride, count as an atom's unless the density has a maximum there.", "The values leave out spin–orbit coupling."], "structure": {"cell": {"a": 9.215, "b": 13.503, "c": 9.314}, "sites": [["Ba", "4g", 0, 0.2247, 0], ["Ba", "4h", 0, 0.2412, 0.5], ["Ba", "8l", 0.2323, 0.0074, 0.2335], ["Ir", "2a", 0, 0, 0], ["Au", "2d", 0, 0, 0.5], ["Au", "4k", 0.25, 0.25, 0.2515]], "relaxed_in": "r²SCAN", "starting_structure": "a calculated one from the Alexandria database"}, "values": {"mean_charges_e": {"Ba": 0.86, "Ir": -2.06, "Au": -1.6}, "charges_of_unlike_sites_e": {"Ba1": 0.86, "Ba2": 0.77, "Ba3": 0.91}, "mean_basin_volumes_Å3": {"Ba": 47.8, "Ir": 44.1, "Au": 51.1}}, "ground_state": {"method": "r²SCAN", "program": "our DFT code", "energy_above_hull_meV_per_atom": 0, "magnetic_order": "none"}, "run_times": {"this_property": ["Our DFT code, r²SCAN single point with Bader charges (12 atoms, 180 k-points): 33 s on 16 vCPUs (AMD EPYC)."]}}